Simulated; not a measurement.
{"formula": "MgTiFe4", "space_group": "F-43m", "property": "relaxed structure and formation energy", "method": {"name": "r²SCAN", "program": "dft", "known_error": "On magnetic metals in our tests, it missed measured formation enthalpies by 0.08 eV per atom and volumes by 2% on average. Its competing phases and elements may have used any of our builds. Put on one zero, their energies agreed within 0.13 meV per atom in nine of ten, but about one magnetic run in fifty ended in another state."}, "notes": ["A learned potential took the relaxation's first steps, and DFT finished it. No distortion of lower symmetry was looked for, except any that an order of spins or orbitals brings, so the crystal may be unstable against one.", "The hull is built from a list of measured and predicted phases of these elements, in the same method. Most of those were relaxed by a learned potential and then loosely by DFT, which in a few left the potential's cell as it was.", "In our tests the cohesive energies of 22 transition metals missed by 0.4 eV per atom on average, and a compound carries its elements' errors in proportion.", "The states at the Fermi level are averaged over about 0.1 eV.", "The formation energy is relative to hcp Mg, ω-Ti (lower in r²SCAN than its usual form) and ferromagnetic bcc Fe.", "Our list of phases has no other structure of this formula, so none was compared.", "r²SCAN puts the magnetic metals Cr, Fe and Co too low in energy beside many of their compounds, so one that has been made can seem unstable, most of all where that element is among its competing phases. In our tests, the formation energies of CoSb, Co₂P, Zr₂Co, HfCo₂, FeGe, FeSi and Cr₃Si lay about 0.1 to 0.2 eV per atom above measured ones, but those of Pt's alloys with Cr or Fe (CrPt₃, FePt, FePt₃ and Fe₃Pt) lay about as far below.", "r²SCAN can give a metal moments that are too large, or that the real one lacks, and can choose the wrong order."], "values": {"formation_energy_eV_per_atom": -0.025, "energy_above_hull_meV_per_atom": 84, "cohesive_energy_eV_per_atom": 4.2, "band_gap_eV": 0.0, "states_at_fermi_level_per_eV_per_atom": 1.09, "unenhanced_sommerfeld_coefficient_mJ_per_K2_per_mol_of_atoms": 2.57, "density_g_per_cm3": 6.03, "volume_Å3_per_atom": 13.57, "magnetic_order": "ferrimagnetic", "kind_of_order_is_decided_in_this_method": true, "net_moment_μB_per_formula_unit": 7.5, "dimensions_of_bonding": 3, "is_polar": false, "nearest_neighbours_Å": {"Fe–Fe": 2.43, "Mg–Fe": 2.85, "Ti–Fe": 2.85}, "neighbours": {"Mg": "12 Fe at 2.85 Å and 4 Ti at 2.98 Å", "Ti": "12 Fe at 2.85 Å and 4 Mg at 2.98 Å", "Fe": "6 Fe (3 at 2.43 and 3 at 2.44 Å), 3 Ti at 2.85 Å and 3 Mg at 2.85 Å [icosahedron]"}, "lowest_mixture_of_other_formulas": [{"formula": "TiFe2", "space_group": "Fd-3m", "share_of_atoms": 0.5, "formation_energy_eV_per_atom": -0.218, "structure_is_by_analogy": true}, {"formula": "Fe", "share_of_atoms": 0.333}, {"formula": "Mg", "share_of_atoms": 0.167}], "energy_above_that_mixture_meV_per_atom": 84}, "structure": {"cell": {"a": 6.88}, "sites": [["Mg", "4a", 0, 0, 0], ["Ti", "4c", 0.25, 0.25, 0.25], ["Fe", "16e", 0.6247, 0.6247, 0.6247]], "relaxed_in": "r²SCAN", "before_relaxation": {"source": "a calculated one from the Alexandria database", "space_group": "F-43m", "cell": {"a": 6.772}, "sites": [["Mg", "4a", 0, 0, 0], ["Ti", "4c", 0.25, 0.25, 0.25], ["Fe", "16e", 0.6255, 0.6255, 0.6255]]}}, "notes_on_the_results": {"notes": ["The TiFe₂ in the mixture lies 7 meV per atom below a measured form, which is in space group P6_3/mmc (COD 1539904).", "The relaxed crystal is itself among the listed phases, one from Alexandria."]}, "run_times": {"relaxation_and_ground_state": ["The learned potential PET-OMat, first guess at the structure, which DFT may not use (6 atoms): 11 s on 4 vCPUs (AMD EPYC).", "r²SCAN single point (6 atoms, 5×5×5 k-mesh, spin-polarised): 16 s on 4 vCPUs (Intel Xeon).", "r²SCAN relaxation (6 atoms, 8×8×8 k-mesh, spin-polarised, 8 steps): 25 s on 4 vCPUs (Intel Xeon).", "r²SCAN relaxation (6 atoms, 8×8×8 k-mesh, spin-polarised, 11 steps): 93 s on 16 vCPUs (Intel Xeon).", "r²SCAN single point, 13 runs: from 6 s (6 atoms, 7×7×7 k-mesh, light settings) to 82 s (6 atoms, 1,152 k-points, spin-polarised) on 4 vCPUs (Intel Xeon), summing to 4.8 min.", "r²SCAN single point (12 atoms, 216 k-points, spin-polarised, light settings): 24 s on 16 vCPUs (Intel Xeon).", "r²SCAN single point with band energies (6 atoms, 10×10×10 k-mesh, bands at 108 k-points, spin-polarised): 42 s on 4 vCPUs (Intel Xeon).", "Together these used 57 vCPU-minutes."]}}